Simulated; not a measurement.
{"material": "Cd(0001) on YB₆(111) (calcium hexaboride structure)", "family": "metal films on borides", "design": {"metal": "Cd(0001)", "substrate": "YB6(111)"}, "interface": "Cd(0001) on YB₆(111) (calcium hexaboride structure)", "metal_structure": "hcp", "model": "A clean film on a clean face, at 0 K. It is strained to a common cell with at least six of its atoms to a layer, and never to a smaller one or a multiple of that, even where the two lattices match, so it usually meets the face at many different sites. The work of adhesion is the work to part them, or twice the metal's surface energy if that is less. The contact angle follows from it by the Young–Dupré equation.", "method": "r²SCAN+rVV10 with PAW at 450 eV, in the DFT code. The learned potential PET-MAD searched for the face's reconstruction and the film's placing, and DFT relaxed the lowest that it found, with the ceramic's lower half held and the film's outer layers rigid. There is no dipole correction. Each material's crystal and surface energy, and an insulator's band edges, were calculated once beforehand, and aren't among this design's timed runs.", "check_against_measurements": {"summary": "The work of adhesion was compared with published wetting, mostly read at second hand (Samsonov 1973, Passerone 2006 and 2007, and others). Nearly all is of liquid drops, whose works were divided by 0.78, the median ratio of the liquids' measured tensions to the calculated surface energies. On 18 pairs, changes were 1.21 J/m² off, against 1.36 for predicting none. All 18 were calculated to wet fully, though 13 were measured at over 90°, perhaps on oxidised faces. Each value is then twice the metal's surface energy, whatever the substrate. With one disputed pair, Cu on TiB₂, the method is no better than predicting no change. The height is unchecked. Those pairs are all on TiB₂, ZrB₂ and HfB₂, so the other borides are unchecked, as are films of Sb, Bi and compounds.", "properties": {"work of adhesion": {"bar": "missed, with an error in a change of 1.21 J/m² where at most 0.45 was allowed, and 55% of signs right where 80% were needed", "least_change_taken_as_resolved": "1.3 J/m²"}}}, "warnings": ["To fit the cell, the film is strained by over 7% in one direction, far more than a thick film would hold. The work to part is that strained film's, while the metal's surface energy, which sets the contact angle and caps the work of adhesion, is the unstrained one."], "work_of_adhesion_J_per_m2": 0.79, "work_to_part_J_per_m2": 0.79, "work_to_part_before_sides_relax_J_per_m2": 0.91, "work_to_part_by_PET_MAD_J_per_m2": 0.5, "given_back_as_sides_relax_J_per_m2": {"film": 0.06, "ceramic": 0.06}, "contact_angle_degrees": 43, "metal_surface_energy_J_per_m2": 0.46, "ceramic_surface_energy_mean_of_both_faces_J_per_m2": 1.6, "first_layer_above_highest_ceramic_atom_angstrom": 2.41, "first_layer_to_nearest_ceramic_atom": {"Cd–B": {"least_angstrom": 2.51, "mean_angstrom": 2.9, "film_atoms": 15, "film_atoms_near_the_least": 8, "near_means_within_angstrom": 0.35}, "Cd–Y": {"least_angstrom": 3.36, "mean_angstrom": 3.72, "film_atoms": 15, "film_atoms_near_the_least": 9, "near_means_within_angstrom": 0.35}}, "in_the_top_angstrom_of_a_cell_of_the_bare_face": "6 B and 1 Y", "area_angstrom2": 115.6, "film_principal_strains": [0.0824, -0.0674], "angle_as_laid_between_film_shortest_in_plane_bond_and_face_shortest_repeat_degrees": 12.2, "k_mesh": [3, 2, 1], "crystals": ["YB₆ is indexed in Pm-3m, with a = 4.084 Å, as DFT relaxed it. It started from the Materials Project's entry mp-2203, which PET-MAD relaxed first."], "structure_relaxed_by_PET_MAD": {"cell_angstrom": [[8.664, -5.002, 0.0], [5.776, 10.005, 0.0], [0.0, 0.0, 29.822]], "elements": ["B", "B", "B", "B", "B", "B", "B", "B", "B", "B", "B", "B", "Y", "Y", "Y", "Y", "B", "B", "B", "B", "B", "B", "B", "B", "B", "B", "B", "B", "B", "B", "B", "B", "B", "B", "B", "B", "B", "B", "B", "B", "Y", "Y", "Y", "Y", "B", "B", "B", "B", "B", "B", "B", "B", "B", "B", "B", "B", "B", "B", "B", "B", "B", "B", "B", "B", "B", "B", "B", "B", "Y", "Y", "Y", "Y", "B", "B", "B", "B", "B", "B", "B", "B", "B", "B", "B", "B", "B", "B", "B", "B", "B", "B", "B", "B", "B", "B", "B", "B", "Y", "Y", "Y", "Y", "B", "B", "B", "B", "B", "B", "B", "B", "B", "B", "B", "B", "Cd", "Cd", "Cd", "Cd", "Cd", "Cd", "Cd", "Cd", "Cd", "Cd", "Cd", "Cd", "Cd", "Cd", "Cd", "Cd", "Cd", "Cd", "Cd", "Cd", "Cd", "Cd", "Cd", "Cd", "Cd", "Cd", "Cd", "Cd", "Cd", "Cd", "Cd", "Cd", "Cd", "Cd", "Cd", "Cd", "Cd", "Cd", "Cd", "Cd", "Cd", "Cd", "Cd", "Cd", "Cd", "Cd", "Cd", "Cd", "Cd", "Cd", "Cd", "Cd", "Cd", "Cd", "Cd", "Cd", "Cd", "Cd", "Cd", "Cd"], "positions_angstrom": [[3.692, 4.54, 5.501], [0.804, -0.463, 5.501], [9.468, 4.54, 5.501], [6.58, -0.463, 5.501], [7.862, 4.538, 5.502], [4.974, -0.464, 5.502], [13.638, 4.538, 5.502], [10.75, -0.464, 5.502], [5.777, 0.928, 5.5], [8.665, 5.93, 5.5], [11.553, 0.928, 5.5], [8.665, -4.075, 5.5], [2.886, 1.671, 6.113], [5.774, 6.673, 6.113], [8.662, 1.671, 6.113], [5.774, -3.331, 6.113], [4.915, 3.833, 6.274], [2.027, -1.17, 6.274], [10.691, 3.833, 6.274], [7.803, -1.17, 6.274], [6.638, 3.832, 6.275], [3.75, -1.17, 6.275], [12.414, 3.832, 6.275], [9.526, -1.17, 6.275], [5.776, 2.34, 6.273], [8.664, 7.342, 6.273], [11.552, 2.34, 6.273], [8.664, -2.662, 6.273], [6.645, 2.832, 7.724], [9.533, 7.835, 7.724], [12.421, 2.832, 7.724], [9.533, -2.17, 7.724], [4.907, 2.833, 7.724], [7.795, 7.835, 7.724], [10.683, 2.833, 7.724], [7.795, -2.17, 7.724], [5.776, 4.338, 7.724], [2.888, -0.664, 7.724], [11.552, 4.338, 7.724], [8.664, -0.664, 7.724], [8.664, -4.995, 8.303], [11.552, 0.007, 8.303], [5.776, 0.007, 8.303], [8.664, 5.01, 8.303], [2.018, 2.17, 8.683], [4.906, 7.172, 8.683], [7.794, 2.17, 8.683], [4.906, -2.833, 8.683], [3.758, 2.17, 8.683], [6.646, 7.172, 8.683], [9.534, 2.17, 8.683], [6.646, -2.833, 8.683], [2.888, 0.663, 8.683], [5.776, 5.665, 8.683], [8.664, 0.663, 8.683], [11.552, 5.665, 8.683], [3.767, 1.152, 10.089], [6.645, 6.181, 10.102], [9.555, 1.157, 10.1], [6.637, -3.827, 10.106], [2.018, 1.165, 10.092], [4.913, 6.168, 10.106], [7.8, 1.158, 10.099], [10.667, 6.158, 10.101], [2.898, 2.669, 10.109], [5.767, 7.702, 10.108], [8.667, 2.666, 10.099], [5.768, -2.333, 10.096], [5.768, 3.403, 10.695], [8.721, 8.298, 10.582], [11.553, 3.27, 10.562], [8.697, -1.669, 10.694], [4.917, 0.484, 11.028], [7.772, 5.485, 11.038], [10.72, 0.497, 11.046], [13.572, 5.564, 11.065], [0.858, 0.541, 11.039], [3.792, 5.482, 11.061], [6.644, 0.493, 11.036], [9.504, 5.489, 11.036], [2.912, 3.986, 11.077], [5.755, 9.053, 11.046], [8.647, 3.99, 11.038], [5.781, -1.017, 11.041], [3.779, 4.493, 12.535], [6.639, 9.562, 12.486], [9.48, 4.49, 12.501], [6.655, -0.514, 12.469], [7.761, 4.469, 12.472], [4.927, -0.528, 12.486], [13.581, 4.596, 12.515], [10.715, -0.461, 12.503], [5.773, 0.969, 12.484], [8.605, 5.984, 12.481], [11.602, 1.008, 12.484], [8.692, -3.926, 12.497], [2.961, 1.462, 12.742], [5.758, 6.962, 12.874], [8.532, 1.636, 12.825], [11.274, 6.582, 12.875], [4.961, 3.744, 13.381], [7.85, 8.842, 13.259], [10.72, 3.804, 13.275], [7.877, -1.125, 13.32], [6.612, 3.718, 13.321], [3.711, -1.216, 13.31], [12.351, 3.878, 13.276], [9.5, -1.071, 13.358], [5.794, 2.31, 13.385], [8.604, 7.402, 13.26], [11.599, 2.436, 13.224], [8.738, -2.54, 13.354], [20.926, 9.461, 15.734], [18.821, 7.017, 15.696], [16.712, 4.825, 15.687], [20.494, 12.378, 16.33], [18.187, 9.958, 15.767], [16.093, 7.686, 15.517], [13.922, 5.05, 15.723], [17.712, 12.804, 15.736], [15.476, 10.547, 15.935], [13.214, 7.845, 15.591], [16.993, 15.726, 16.206], [14.885, 13.433, 15.884], [12.778, 11.091, 15.855], [19.362, 3.88, 15.671], [23.05, 11.421, 15.537], [21.541, 11.349, 18.866], [19.392, 8.883, 18.418], [17.261, 6.657, 18.784], [21.02, 14.446, 18.795], [18.803, 11.922, 18.789], [16.708, 9.628, 18.736], [14.604, 7.36, 18.184], [18.31, 15.038, 18.816], [16.148, 12.661, 18.62], [14.004, 10.335, 18.742], [11.926, 8.052, 18.789], [15.565, 15.678, 18.816], [22.104, 8.352, 18.717], [19.941, 5.944, 18.571], [17.852, 3.568, 18.237], [20.656, 8.262, 21.537], [18.538, 5.927, 21.537], [16.42, 3.593, 21.537], [20.078, 11.263, 21.537], [17.961, 8.929, 21.537], [15.843, 6.594, 21.537], [13.725, 4.26, 21.537], [17.383, 11.93, 21.537], [15.265, 9.596, 21.537], [13.147, 7.261, 21.537], [16.805, 14.931, 21.537], [14.687, 12.597, 21.537], [12.57, 10.262, 21.537], [19.116, 2.926, 21.537], [22.774, 10.596, 21.537], [21.17, 10.04, 24.322], [19.052, 7.706, 24.322], [16.934, 5.371, 24.322], [20.592, 13.042, 24.322], [18.474, 10.707, 24.322], [16.356, 8.373, 24.322], [14.238, 6.038, 24.322], [17.896, 13.708, 24.322], [15.778, 11.374, 24.322], [13.66, 9.04, 24.322], [11.543, 6.705, 24.322], [15.201, 14.376, 24.322], [21.747, 7.039, 24.322], [19.629, 4.704, 24.322], [17.511, 2.37, 24.322]]}, "structure_relaxed_by_DFT": {"cell_angstrom": [[8.664, -5.002, 0.0], [5.776, 10.005, 0.0], [0.0, 0.0, 29.822]], "elements": ["B", "B", "B", "B", "B", "B", "B", "B", "B", "B", "B", "B", "Y", "Y", "Y", "Y", "B", "B", "B", "B", "B", "B", "B", "B", "B", "B", "B", "B", "B", "B", "B", "B", "B", "B", "B", "B", "B", "B", "B", "B", "Y", "Y", "Y", "Y", "B", "B", "B", "B", "B", "B", "B", "B", "B", "B", "B", "B", "B", "B", "B", "B", "B", "B", "B", "B", "B", "B", "B", "B", "Y", "Y", "Y", "Y", "B", "B", "B", "B", "B", "B", "B", "B", "B", "B", "B", "B", "B", "B", "B", "B", "B", "B", "B", "B", "B", "B", "B", "B", "Y", "Y", "Y", "Y", "B", "B", "B", "B", "B", "B", "B", "B", "B", "B", "B", "B", "Cd", "Cd", "Cd", "Cd", "Cd", "Cd", "Cd", "Cd", "Cd", "Cd", "Cd", "Cd", "Cd", "Cd", "Cd", "Cd", "Cd", "Cd", "Cd", "Cd", "Cd", "Cd", "Cd", "Cd", "Cd", "Cd", "Cd", "Cd", "Cd", "Cd", "Cd", "Cd", "Cd", "Cd", "Cd", "Cd", "Cd", "Cd", "Cd", "Cd", "Cd", "Cd", "Cd", "Cd", "Cd", "Cd", "Cd", "Cd", "Cd", "Cd", "Cd", "Cd", "Cd", "Cd", "Cd", "Cd", "Cd", "Cd", "Cd", "Cd"], "positions_angstrom": [[3.692, 4.54, 5.501], [0.804, -0.463, 5.501], [9.468, 4.54, 5.501], [6.58, -0.463, 5.501], [7.862, 4.538, 5.502], [4.974, -0.464, 5.502], [13.638, 4.538, 5.502], [10.75, -0.464, 5.502], [5.777, 0.928, 5.5], [8.665, 5.93, 5.5], [11.553, 0.928, 5.5], [8.665, -4.075, 5.5], [2.886, 1.671, 6.113], [5.774, 6.673, 6.113], [8.662, 1.671, 6.113], [5.774, -3.331, 6.113], [4.915, 3.833, 6.274], [2.027, -1.17, 6.274], [10.691, 3.833, 6.274], [7.803, -1.17, 6.274], [6.638, 3.832, 6.275], [3.75, -1.17, 6.275], [12.414, 3.832, 6.275], [9.526, -1.17, 6.275], [5.776, 2.34, 6.273], [8.664, 7.342, 6.273], [11.552, 2.34, 6.273], [8.664, -2.662, 6.273], [6.645, 2.832, 7.724], [9.533, 7.835, 7.724], [12.421, 2.832, 7.724], [9.533, -2.17, 7.724], [4.907, 2.833, 7.724], [7.795, 7.835, 7.724], [10.683, 2.833, 7.724], [7.795, -2.17, 7.724], [5.776, 4.338, 7.724], [2.888, -0.664, 7.724], [11.552, 4.338, 7.724], [8.664, -0.664, 7.724], [8.664, -4.995, 8.303], [11.552, 0.007, 8.303], [5.776, 0.007, 8.303], [8.664, 5.01, 8.303], [2.018, 2.17, 8.683], [4.906, 7.172, 8.683], [7.794, 2.17, 8.683], [4.906, -2.833, 8.683], [3.758, 2.17, 8.683], [6.646, 7.172, 8.683], [9.534, 2.17, 8.683], [6.646, -2.833, 8.683], [2.888, 0.663, 8.683], [5.776, 5.665, 8.683], [8.664, 0.663, 8.683], [11.552, 5.665, 8.683], [3.761, 1.156, 10.101], [6.643, 6.174, 10.106], [9.548, 1.153, 10.107], [6.639, -3.833, 10.116], [2.015, 1.164, 10.099], [4.902, 6.168, 10.107], [7.797, 1.163, 10.104], [10.673, 6.168, 10.103], [2.892, 2.667, 10.109], [5.767, 7.688, 10.107], [8.674, 2.667, 10.102], [5.768, -2.328, 10.103], [5.771, 3.365, 10.534], [8.67, 8.345, 10.503], [11.535, 3.383, 10.484], [8.599, -1.668, 10.511], [4.914, 0.498, 11.053], [7.785, 5.495, 11.047], [10.698, 0.482, 11.07], [13.561, 5.532, 11.083], [0.859, 0.53, 11.058], [3.777, 5.481, 11.074], [6.646, 0.507, 11.055], [9.524, 5.5, 11.048], [2.908, 3.973, 11.088], [5.761, 9.025, 11.059], [8.666, 3.994, 11.043], [5.773, -1.01, 11.058], [3.776, 4.483, 12.535], [6.651, 9.517, 12.475], [9.513, 4.501, 12.494], [6.666, -0.504, 12.472], [7.786, 4.473, 12.475], [4.932, -0.511, 12.51], [13.592, 4.543, 12.53], [10.702, -0.504, 12.518], [5.786, 0.988, 12.508], [8.641, 5.992, 12.487], [11.577, 0.981, 12.503], [8.683, -3.968, 12.522], [2.948, 1.517, 12.718], [5.784, 6.754, 12.767], [8.692, 1.68, 12.737], [11.425, 6.63, 12.791], [4.973, 3.786, 13.404], [7.869, 8.821, 13.261], [10.738, 3.804, 13.277], [7.869, -1.166, 13.32], [6.608, 3.76, 13.322], [3.722, -1.209, 13.344], [12.363, 3.83, 13.296], [9.496, -1.132, 13.398], [5.782, 2.335, 13.418], [8.649, 7.386, 13.308], [11.574, 2.412, 13.244], [8.692, -2.591, 13.404], [20.858, 9.454, 15.723], [18.782, 7.044, 15.726], [16.67, 4.714, 15.697], [20.388, 12.417, 16.232], [18.116, 9.945, 15.912], [16.032, 7.595, 15.606], [13.918, 5.16, 15.888], [17.612, 12.815, 15.745], [15.425, 10.51, 15.872], [13.193, 7.924, 15.618], [16.96, 15.745, 16.098], [14.826, 13.474, 15.945], [12.752, 11.172, 15.804], [19.349, 3.963, 15.802], [22.99, 11.498, 15.684], [21.525, 11.395, 18.728], [19.369, 8.914, 18.427], [17.258, 6.663, 18.606], [20.982, 14.449, 18.728], [18.778, 11.901, 18.672], [16.671, 9.642, 18.677], [14.571, 7.36, 18.277], [18.256, 14.989, 18.689], [16.115, 12.674, 18.547], [13.988, 10.37, 18.599], [11.903, 8.052, 18.662], [15.554, 15.722, 18.708], [22.082, 8.412, 18.641], [19.952, 6.008, 18.569], [17.838, 3.628, 18.327], [20.651, 8.27, 21.375], [18.533, 5.936, 21.375], [16.415, 3.602, 21.375], [20.073, 11.272, 21.375], [17.955, 8.938, 21.375], [15.837, 6.603, 21.375], [13.72, 4.269, 21.375], [17.378, 11.939, 21.375], [15.26, 9.604, 21.375], [13.142, 7.27, 21.375], [16.8, 14.94, 21.375], [14.682, 12.606, 21.375], [12.564, 10.271, 21.375], [19.111, 2.935, 21.375], [22.769, 10.605, 21.375], [21.164, 10.049, 24.161], [19.046, 7.715, 24.161], [16.928, 5.38, 24.161], [20.587, 13.05, 24.161], [18.469, 10.716, 24.161], [16.351, 8.382, 24.161], [14.233, 6.047, 24.161], [17.891, 13.717, 24.161], [15.773, 11.383, 24.161], [13.655, 9.049, 24.161], [11.537, 6.714, 24.161], [15.196, 14.384, 24.161], [21.742, 7.048, 24.161], [19.624, 4.713, 24.161], [17.506, 2.379, 24.161]]}, "run_times": ["search of a film's placings with PET-MAD (172 atoms): 130 s on 16 vCPUs (AMD EPYC).", "r²SCAN+rVV10 relaxation of a slab, 5 runs (60 to 172 atoms): 95 to 532 s each on 16 vCPUs (AMD EPYC)."]}